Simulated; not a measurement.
{"formula": "Fe2Co8Rh", "space_group": "C2/m", "property": "plasma frequency and Fermi velocity", "method": {"name": "r²SCAN", "program": "The DFT code and BoltzTraP2 26.3.1", "known_error": "In our tests on 28 metals, its plasma frequencies missed the measured ones by 13% in the median and were mostly too high, most of all in the magnets Fe and FeSn, at 1.7 and 2.6 times the measured."}, "notes": ["BoltzTraP2 interpolated the bands from 11352 irreducible k-points. The sums over the Fermi surface are at 300 K, without spin–orbit coupling. The plasma frequency is Drude's, unscreened. All electrons are taken to have one mean free path λ, which isn't calculated. Correlations that make electrons heavier are left out.", "These are the figures of the magnetic order that is given, and can change much with that order.", "The remaining notes are on the crystal's structure and ground state.", "r²SCAN puts the magnetic metals Cr, Fe and Co too low in energy beside many of their compounds, so one that has been made can seem unstable, most of all where that element is among its competing phases.", "r²SCAN can give a metal moments that are too large, or that the real one lacks, and can choose the wrong order."], "caution": "The crystal's structure or ground state is in some doubt; see the notes after the results.", "structure": {"cell": {"a": 16.439, "b": 2.548, "c": 6.184, "beta": 104.42}, "sites": [["Fe", "4i", 0.2756, 0, 0.192], ["Co", "4i", 0.0896, 0, 0.7198], ["Co", "4i", 0.1808, 0, 0.4447], ["Co", "4i", 0.3606, 0, 0.9117], ["Co", "4i", 0.4526, 0, 0.6305], ["Rh", "2a", 0, 0, 0]], "relaxed_in": "r²SCAN", "starting_structure": "a calculated one from the Alexandria database"}, "values": {"plasma_frequency_eV": 5.77, "rms_fermi_velocity_1e5_m_per_s": 4.51, "resistivity_times_mean_free_path_1e-16_ohm_m2": 9.12, "lowest_plasma_frequency_eV": 5.27, "highest_plasma_frequency_eV": 6.33, "resistivity_times_mean_free_path_along_best_axis_1e-16_ohm_m2": 7.03, "resistivity_times_mean_free_path_along_worst_axis_1e-16_ohm_m2": 11.6, "spin_polarisation_of_current_percent": 64}, "ground_state": {"method": "r²SCAN", "program": "dft", "energy_above_hull_meV_per_atom": 99, "magnetic_order": "ferromagnetic"}, "notes_on_the_results": {"notes": ["The plasma frequency is 6.33 eV along b, 5.65 at 31° from [101] and 5.27 at 19° from [10−1], with a root mean square of 5.77.", "The resistivity times λ is 7.03 × 10⁻¹⁶ Ω m² along b, 9.95 at 19° from the normal to the ab plane and 11.6 at 19° from a, with a harmonic mean of 9.12.", "The mean plasma frequency is 5.22 eV for the majority spin and 2.46 eV for the minority spin, which add in squares. In these sums the two spins have 0.14 and 0.58 states per eV and atom, with root-mean-square velocities of 9.35 and 2.13 × 10⁵ m/s. With one relaxation time, the current's spin polarisation is 64%, in favour of the majority spin.", "The remaining notes are on the crystal's structure and ground state.", "The ground state leaves out spin–orbit coupling, which is strong on Rh, and can change or remove the moments, and with them the order and any gap."]}, "run_times": {"this_property": ["r²SCAN single point with band energies, 57 runs (11 atoms, 784 k-points, spin-polarised): from 25 s (bands at 333 k-points) to 2.3 min (bands at 334 k-points) on 16 vCPUs, summing to 38 min.", "BoltzTraP2, band interpolation and Boltzmann transport, 3 runs (11 atoms, 23 bands): from 37 s (180 irreducible k-points) to 46 s (1,334 irreducible k-points) on 4 vCPUs (AMD EPYC), summing to 2.1 min.", "BoltzTraP2, band interpolation and Boltzmann transport, 2 runs (11 atoms, 23 bands): 82 s (3,692 irreducible k-points) and 7.5 min (11,352 irreducible k-points) on 32 vCPUs.", "Together these used 15 vCPU-hours."]}}